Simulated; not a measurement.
{"formula": "CuCrS2", "space_group": "R3m", "property": "altermagnetism and spin splitting", "method": {"name": "r²SCAN", "program": "dft", "known_error": "Its classing of a given order agreed with a second analysis for all 137 antiferromagnets in our tests, so it is as sure as the calculated order and structure."}, "notes": ["The remaining notes are on the crystal's structure and ground state.", "r²SCAN can choose the wrong magnetic order, or give one to a crystal that really has none."], "caution": "The crystal's structure or ground state is in some doubt; see the notes after the results.", "values": {"is_altermagnet": false, "largest_spin_moment_within_a_sphere_μB": 2.75}, "measured": ["Measured: ordered moment 2.37 μB (for Cr, by neutron diffraction)."], "structure": {"cell": {"a": 3.513, "c": 18.343}, "sites": [["Cu", "3a", 0, 0, 0], ["Cr", "3a", 0, 0, 0.1466], ["S", "3a", 0, 0, 0.4007], ["S", "3a", 0, 0, 0.8807]], "relaxed_in": "r²SCAN", "starting_structure": "a measured one from the Crystallography Open Database"}, "ground_state": {"method": "r²SCAN", "program": "dft", "energy_above_hull_meV_per_atom": 10, "magnetic_order": "antiferromagnetic"}, "notes_on_the_results": {"notes": ["In the calculated order, spins are parallel out to 6.08 Å, and opposed in all of the Cr–Cr pairs at 6.44 Å and in none at 7.03 Å. The real crystal's pattern can be another.", "It isn't an altermagnet, since a translation takes one spin's atoms to the other's, which makes the two spins' bands the same at every k-point. None of the orders that were searched is one.", "The remaining notes are on the crystal's structure and ground state.", "Learned potentials relaxed some other structures of this formula and put them higher, and DFT didn't calculate them, so one may still be lower.", "Without a U, the gap in r²SCAN of a compound with moments on an open d shell can be several times too narrow."]}}